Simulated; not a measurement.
{"formula": "RaY2Si2O7F2", "space_group": "P-1", "property": "electric field gradients and quadrupole couplings", "method": {"name": "r²SCAN", "program": "dft", "known_error": "In our tests on 74 crystals, 83 quadrupole couplings of various elements lay typically 10% from the measured ones, and within 25% four times in five, though small ones can be far off."}, "notes": ["The gradients are for atoms at rest. Vzz is the tensor's principal value of largest size. A coupling is the size of eQVzz/h, for the isotope's tabulated quadrupole moment Q (Stone, IAEA, INDC(NDS)-0833, 2021). A site's number counts its element's sites in the structure's order.", "We haven't compared a gradient at Ra with measurement, so the known error doesn't cover it.", "The values leave out spin–orbit coupling.", "The remaining notes are on the crystal's structure and ground state.", "Nearly all the compounds of Ra from which the hull is built are copies of like elements' compounds, so a missing competing phase is likelier than usual.", "The gap in r²SCAN is typically 20 to 30% too narrow, by our tests."], "caution": "Some of these results are doubtful; see the notes after them.", "values": {"sites": {"Ra": {"Vzz_1e21_V_per_m2": -28.6, "asymmetry": 0.89}, "Y1": {"Vzz_1e21_V_per_m2": 4.97, "asymmetry": 0.43}, "Y2": {"Vzz_1e21_V_per_m2": -4.97, "asymmetry": 0.42}, "Si1": {"Vzz_1e21_V_per_m2": -2.66, "asymmetry": 0.99}, "Si2": {"Vzz_1e21_V_per_m2": 3.59, "asymmetry": 0.56}, "O1": {"Vzz_1e21_V_per_m2": 3.55, "asymmetry": 0.43, "Vzz_axis": "at 14° to its shortest bond (to Si)", "isotope": "17O", "quadrupole_coupling_size_MHz": 2.2, "highest_NQR_line_MHz": 0.637}, "O2": {"Vzz_1e21_V_per_m2": 5.03, "asymmetry": 0.22, "Vzz_axis": "towards a neighbouring Si", "isotope": "17O", "quadrupole_coupling_size_MHz": 3.11, "highest_NQR_line_MHz": 0.924}, "O3": {"Vzz_1e21_V_per_m2": 3.9, "asymmetry": 0.38, "Vzz_axis": "towards a neighbouring Si", "isotope": "17O", "quadrupole_coupling_size_MHz": 2.42, "highest_NQR_line_MHz": 0.705}, "O4": {"Vzz_1e21_V_per_m2": 4.57, "asymmetry": 0.31, "Vzz_axis": "towards a neighbouring Si", "isotope": "17O", "quadrupole_coupling_size_MHz": 2.83, "highest_NQR_line_MHz": 0.833}, "O5": {"Vzz_1e21_V_per_m2": 6.99, "asymmetry": 0.78, "Vzz_axis": "at 26° to its shortest bond (to Si)", "isotope": "17O", "quadrupole_coupling_size_MHz": 4.33, "highest_NQR_line_MHz": 1.19}, "O6": {"Vzz_1e21_V_per_m2": 5.02, "asymmetry": 0.58, "Vzz_axis": "towards a neighbouring Si", "isotope": "17O", "quadrupole_coupling_size_MHz": 3.11, "highest_NQR_line_MHz": 0.881}, "O7": {"Vzz_1e21_V_per_m2": 4.21, "asymmetry": 0.09, "Vzz_axis": "towards a neighbouring Si", "isotope": "17O", "quadrupole_coupling_size_MHz": 2.61, "highest_NQR_line_MHz": 0.781}, "F1": {"Vzz_1e21_V_per_m2": 2.81, "asymmetry": 0.97}, "F2": {"Vzz_1e21_V_per_m2": 2.98, "asymmetry": 0.09}}}, "structure": {"cell": {"a": 5.225, "b": 6.894, "c": 11.824, "alpha": 92.16, "beta": 102.53, "gamma": 111.54}, "sites": [["Ra", "2i", 0.0978, 0.3864, 0.2487], ["Y", "2i", 0.176, 0.1993, 0.6222], ["Y", "2i", 0.3188, 0.1931, 0.9546], ["Si", "2i", 0.269, 0.9333, 0.218], ["Si", "2i", 0.3714, 0.7522, 0.5659], ["O", "2i", 0.0279, 0.2643, 0.788], ["O", "2i", 0.1289, 0.8538, 0.5557], ["O", "2i", 0.1742, 0.0578, 0.1146], ["O", "2i", 0.291, 0.549, 0.6357], ["O", "2i", 0.3235, 0.0727, 0.3456], ["O", "2i", 0.4315, 0.7108, 0.4419], ["O", "2i", 0.4632, 0.1289, 0.7848], ["F", "2i", 0.2913, 0.8326, 0.9454], ["F", "2i", 0.3363, 0.4794, 0.0628]], "relaxed_in": "r²SCAN", "starting_structure": "a guess, made by putting other elements into another crystal's structure, with its cell estimated from like compounds, by learned potentials and a fit to DFT's volumes"}, "ground_state": {"method": "r²SCAN", "program": "dft", "energy_above_hull_meV_per_atom": 0, "magnetic_order": "none"}, "notes_on_the_results": {"notes": ["By Löwdin's projections, O2's p orbital along the axis of Vzz holds 1.63 electrons, and the two across it 1.75 each on average; O5's p orbital along the axis of Vzz holds 1.60 electrons, and the two across it 1.78 each on average; O6's p orbital along the axis of Vzz holds 1.62 electrons, and the two across it 1.76 each on average. These counts move charge from anions to cations, so they compare only between sites with like neighbours, and to about 0.03 electron. In our tests an imbalance of under 0.2 electron followed the gradient poorly.", "Where the asymmetry is near 1, Vzz's sign and axis say little."]}, "run_times": {"this_property": ["r²SCAN single point with electric field gradients (28 atoms, 112 k-points): 28 s on 16 vCPUs (Intel Xeon).", "r²SCAN single point (28 atoms, 112 k-points): 57 s on 16 vCPUs (Intel Xeon).", "Together these used 23 vCPU-minutes."]}}